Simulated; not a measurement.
{"material": "amorphous SiO₂/largely crystalline HfO₂ with an oxide layer of 75% Rb and 25% U", "family": "dipole layers between amorphous silica and largely crystalline hafnia", "design": {"dopant": "Rb", "codopant": "U", "share": 25}, "added_cations_1e14_per_cm2": {"Rb": 5.44, "U": 1.81}, "method": "Learned potentials made this structure. NEP89 quenched the two films, and PET-MAD relaxed them, and then, with every mass set to 25 u, melted the middle of the stack at 5000 K, held it at 3200 K for 4.5 ps, cooled it to 1400 K in 9 ps and then to 100 K, and relaxed it. r²SCAN at 500 eV (PAW, Γ point, dipole correction) then relaxed it for up to 12 steps, towards 0.12 eV/Å. Atoms tagged 0 stayed where the potentials put them, and those tagged 2 moved as one body. The undoped stacks' and crystalline oxides' values were calculated beforehand in the DFT code, with the same PAW files. A threshold shift is the vacuum step of a blank, which is the same stack with a layer of HfO₂, less this stack's.", "check_against_measurements": "This method missed its check: for six elements, differences between mean shifts were 0.32 V off, where 0.25 was allowed and predicting no change gives 0.44. That supports a large change's direction, and not its size. The other quantities are unchecked. No measured shift was compared for Rb. No measured shift was compared for U.", "limits": "There is no silicon channel, gate metal or fixed charge, and the layer was put at the interface by hand. The potentials have no explicit long-range electrostatics. PET-MAD's energies favour large dipoles more than r²SCAN's do, so it probably exaggerates differences between layers. The slab's free faces can set its gap. The melt's height is fixed by an assumed volume for each oxide, which the added thickness mostly repeats.", "note": "This is one small glass. Its step scatters from glass to glass by 0.6 to 1.2 V, depending on the layer, so only the mean of many is a prediction. A state's shares are as the DFT code divides it among the atoms, and another division would give other shares.", "zero_of_the_shifts": "The blank only adds HfO₂ to HfO₂, which should shift nothing, yet its vacuum step lies 0.26 ± 0.05 V from that of the stack with no layer, for an unknown cause. So the zero of these shifts is unsure by about that much, and those from the blank were mostly more negative than the measured ones.", "threshold_shift_of_all_cells_V": {"mean": -1.321, "standard_error": 0.109, "cells": 113, "mean_from_the_stack_with_no_layer": -1.048}, "r2SCAN": {"vacuum_step_hafnia_less_silica_eV": 0.394, "slab_gap_eV": 0.6, "highest_filled_state_shares": {"O": 0.95, "Si": 0.0, "Hf": 0.05, "Rb": 0.0, "U": 0.0}, "lowest_empty_state_shares": {"O": 0.12, "Si": 0.0, "Hf": 0.0, "Rb": 0.0, "U": 0.87}, "threshold_shift_V": -1.539, "largest_force_left_eV_per_angstrom": 0.119, "dopants": {"Rb": {"effective_coordination_number": 5.84, "oxygen_bond_angstrom": 2.943, "share_of_its_oxygens_on_Si": 0.24, "share_of_its_oxygens_on_Hf": 0.69}, "U": {"effective_coordination_number": 4.0, "oxygen_bond_angstrom": 1.984, "share_of_its_oxygens_on_Si": 0.4, "share_of_its_oxygens_on_Hf": 0.3}}, "Si_O_Si_bridges": 45, "oxygens_on_one_Si": 6, "O_O_bonds": 0}, "structure_from_the_learned_potentials": {"cell_angstrom": [10.5, 10.5, 30.0], "elements": "O O O O O O O O O Si O O Si Si O Si Si Si O O O O O O O Si O O O O O Si O O O O O O O O O O Si Si Si O Si O O O Si O O O Si Si O O Si Si Si O Si O Si Si O O Si O Si Si O Hf O O Hf Hf Hf O O Hf Hf O O O O Hf O O O O Hf Hf Hf Hf Hf O O O O Hf Hf O O O Hf O Hf O O O Hf Hf O O Hf O O Hf O Hf O O O Hf Hf O O O O O O Hf O O O O O O O O O O Rb O O Rb O O Rb U O Rb U O O Rb Rb O O", "tags": "01101110110101000101001000100111001000011100110111111101000100000100111121112212122111121122111111222112222212221121222222121221111122122212111111111111111111111", "positions_angstrom": [[2.528, 2.356, 7.952], [2.858, 7.92, 11.092], [0.635, 1.957, 12.695], [9.384, 2.866, 5.679], [1.302, 2.427, 10.305], [6.148, 3.254, 13.07], [10.102, 10.104, 13.204], [5.701, 1.542, 8.337], [2.996, 5.56, 14.207], [1.621, 7.785, 10.089], [9.777, 0.232, 5.949], [3.683, 1.996, 13.388], [1.121, 2.605, 8.726], [9.851, 0.906, 12.379], [4.651, 5.591, 5.409], [5.046, 5.304, 8.564], [5.757, 1.38, 6.724], [9.798, 9.771, 9.993], [10.267, 6.33, 7.765], [8.425, 1.712, 12.805], [6.161, 8.542, 8.067], [0.676, 4.146, 8.569], [9.761, 2.007, 18.811], [8.3, 8.687, 6.397], [2.06, 7.514, 8.55], [2.782, 2.344, 6.333], [4.406, 1.937, 10.717], [6.246, 7.569, 5.624], [6.214, 5.723, 7.532], [8.762, 8.872, 10.844], [0.784, 9.152, 10.166], [10.042, 5.667, 11.217], [2.756, 3.814, 5.645], [6.211, 10.37, 6.25], [6.955, 2.26, 10.651], [10.495, 1.789, 7.885], [9.468, 9.701, 8.403], [2.093, 6.323, 6.24], [4.251, 1.66, 6.111], [5.198, 8.97, 10.482], [9.745, 0.707, 10.734], [7.062, 7.136, 10.291], [6.706, 8.83, 6.57], [8.045, 3.649, 6.266], [4.047, 8.859, 11.613], [3.455, 10.318, 11.943], [3.29, 5.213, 6.228], [7.091, 8.032, 12.805], [0.933, 3.726, 14.692], [4.753, 6.647, 9.4], [4.323, 1.164, 12.163], [5.456, 4.011, 9.435], [4.509, 8.233, 13.024], [9.047, 6.558, 12.135], [1.117, 7.121, 7.279], [6.922, 2.041, 12.274], [1.428, 1.684, 5.685], [7.371, 4.934, 5.437], [9.78, 4.975, 8.531], [1.213, 3.184, 11.748], [6.162, 5.963, 5.926], [6.855, 2.518, 6.289], [9.676, 9.382, 6.833], [8.59, 4.231, 7.706], [10.389, 1.69, 6.253], [5.837, 7.851, 9.495], [3.717, 4.89, 7.758], [0.492, 8.458, 6.587], [5.797, 7.462, 13.656], [9.137, 5.263, 9.954], [5.616, 2.418, 9.721], [7.982, 7.654, 11.518], [3.618, 9.073, 24.591], [0.645, 3.706, 18.992], [8.934, 7.272, 19.529], [5.521, 8.896, 17.923], [1.869, 2.672, 24.16], [1.869, 7.921, 24.158], [8.681, 8.967, 20.502], [7.12, 6.632, 24.527], [1.572, 0.173, 18.497], [3.618, 5.257, 23.06], [5.369, 7.92, 24.159], [1.021, 7.605, 19.073], [7.88, 6.554, 17.181], [9.701, 4.985, 18.253], [2.48, 0.561, 15.64], [0.122, 0.007, 23.06], [6.092, 0.928, 18.799], [0.959, 6.315, 16.376], [0.116, 3.822, 24.584], [5.368, 9.387, 22.771], [10.301, 0.254, 17.708], [1.787, 0.622, 20.413], [5.391, 9.724, 19.807], [10.118, 7.084, 17.742], [7.859, 5.378, 19.132], [8.667, 10.145, 18.851], [0.12, 6.633, 24.527], [3.62, 1.382, 24.533], [1.869, 4.136, 22.769], [5.909, 7.167, 17.076], [2.52, 5.095, 16.591], [8.871, 9.391, 22.767], [1.871, 1.41, 22.579], [8.872, 6.662, 22.573], [8.869, 2.67, 24.153], [0.12, 9.074, 24.584], [7.839, 1.513, 19.559], [7.116, 3.821, 24.58], [5.366, 1.408, 22.573], [7.12, 1.381, 24.524], [5.329, 6.658, 20.527], [1.945, 6.368, 20.301], [5.369, 6.659, 22.575], [10.3, 1.273, 15.998], [5.367, 2.671, 24.154], [8.868, 4.139, 22.765], [8.874, 1.411, 22.571], [0.118, 5.256, 23.058], [1.871, 6.658, 22.575], [7.119, 0.005, 23.058], [0.017, 10.173, 20.937], [3.619, 3.824, 24.586], [5.897, 5.904, 18.722], [7.118, 5.256, 23.058], [3.619, 0.006, 23.064], [3.702, 5.476, 20.953], [6.673, 8.282, 20.477], [2.606, 3.9, 12.092], [1.782, 2.508, 20.095], [3.709, 0.129, 20.771], [1.872, 9.385, 22.767], [8.87, 7.923, 24.155], [7.442, 3.416, 19.265], [3.619, 6.631, 24.53], [0.119, 1.382, 24.53], [5.366, 4.138, 22.764], [10.143, 8.902, 16.889], [7.119, 9.072, 24.584], [7.064, 5.51, 20.973], [2.216, 5.15, 18.655], [0.494, 5.102, 20.722], [7.237, 0.097, 20.948], [8.227, 9.692, 14.965], [3.599, 3.493, 15.521], [0.786, 6.557, 10.726], [2.764, 8.662, 17.22], [4.008, 8.054, 20.003], [5.888, 0.771, 12.565], [8.83, 4.524, 15.19], [4.181, 4.242, 13.577], [5.614, 5.869, 13.495], [1.325, 8.088, 13.901], [1.603, 2.12, 15.226], [6.032, 7.918, 15.168], [0.033, 4.317, 11.913], [4.579, 3.033, 20.085], [5.221, 0.992, 16.122], [4.143, 6.244, 16.695], [1.533, 3.235, 17.184]]}, "structure_after_r2SCAN": {"cell_angstrom": [10.5, 10.5, 30.0], "elements": "O O O O O O O O O Si O O Si Si O Si Si Si O O O O O O O Si O O O O O Si O O O O O O O O O O Si Si Si O Si O O O Si O O O Si Si O O Si Si Si O Si O Si Si O O Si O Si Si O Hf O O Hf Hf Hf O O Hf Hf O O O O Hf O O O O Hf Hf Hf Hf Hf O O O O Hf Hf O O O Hf O Hf O O O Hf Hf O O Hf O O Hf O Hf O O O Hf Hf O O O O O O Hf O O O O O O O O O O Rb O O Rb O O Rb U O Rb U O O Rb Rb O O", "tags": "01101110110101000101001000100111001000011100110111111101000100000100111121112212122111121122111111222112222212221121222222121221111122122212111111111111111111111", "positions_angstrom": [[2.528, 2.356, 7.952], [2.895, 7.924, 11.096], [0.704, 1.997, 12.672], [9.384, 2.866, 5.679], [1.337, 2.442, 10.296], [6.239, 3.265, 12.961], [10.192, 10.125, 13.162], [5.701, 1.542, 8.337], [3.263, 5.625, 14.078], [1.653, 7.828, 10.088], [9.777, 0.232, 5.949], [3.757, 2.019, 13.32], [1.121, 2.605, 8.726], [9.935, 0.93, 12.355], [4.651, 5.591, 5.409], [5.046, 5.304, 8.564], [5.757, 1.38, 6.724], [9.877, 9.799, 9.975], [10.267, 6.33, 7.765], [8.509, 1.741, 12.768], [6.161, 8.542, 8.067], [0.676, 4.146, 8.569], [10.288, 1.938, 18.735], [8.3, 8.687, 6.397], [2.06, 7.514, 8.55], [2.782, 2.344, 6.333], [4.469, 1.926, 10.694], [6.246, 7.569, 5.624], [6.214, 5.723, 7.532], [8.909, 8.836, 10.816], [0.893, 9.243, 10.105], [10.073, 5.689, 11.226], [2.756, 3.814, 5.645], [6.211, 10.37, 6.25], [7.027, 2.244, 10.588], [10.495, 1.789, 7.885], [9.468, 9.701, 8.403], [2.093, 6.323, 6.24], [4.251, 1.66, 6.111], [5.232, 8.965, 10.482], [9.788, 0.733, 10.709], [7.134, 7.162, 10.243], [6.706, 8.83, 6.57], [8.045, 3.649, 6.266], [4.095, 8.847, 11.627], [3.521, 10.316, 11.949], [3.29, 5.213, 6.228], [7.149, 8.163, 12.711], [1.386, 3.725, 14.557], [4.786, 6.636, 9.426], [4.407, 1.15, 12.13], [5.478, 4.011, 9.426], [4.576, 8.232, 13.036], [9.046, 6.543, 12.138], [1.117, 7.121, 7.279], [7.014, 2.024, 12.21], [1.428, 1.684, 5.685], [7.371, 4.934, 5.437], [9.78, 4.975, 8.531], [1.298, 3.223, 11.729], [6.162, 5.963, 5.926], [6.855, 2.518, 6.289], [9.676, 9.382, 6.833], [8.59, 4.231, 7.706], [10.389, 1.69, 6.253], [5.871, 7.847, 9.498], [3.717, 4.89, 7.758], [0.492, 8.458, 6.587], [5.929, 7.491, 13.583], [9.173, 5.24, 9.97], [5.665, 2.423, 9.705], [8.051, 7.677, 11.48], [4.119, 8.987, 24.464], [1.114, 3.633, 18.915], [9.448, 7.206, 19.414], [6.02, 8.86, 17.798], [2.37, 2.586, 24.034], [2.371, 7.835, 24.032], [9.188, 8.895, 20.403], [7.622, 6.546, 24.4], [2.054, 0.087, 18.388], [4.119, 5.171, 22.934], [5.87, 7.834, 24.032], [1.548, 7.516, 18.951], [8.34, 6.549, 17.028], [10.188, 4.936, 18.092], [2.787, 0.499, 15.563], [0.624, -0.079, 22.933], [6.598, 0.877, 18.711], [1.441, 6.298, 16.262], [0.618, 3.737, 24.458], [5.869, 9.301, 22.644], [10.789, 0.19, 17.612], [2.292, 0.563, 20.302], [5.894, 9.644, 19.711], [10.607, 7.04, 17.654], [8.342, 5.318, 19.008], [9.164, 10.085, 18.732], [0.621, 6.547, 24.4], [4.122, 1.297, 24.406], [2.371, 4.05, 22.642], [6.359, 7.105, 16.998], [2.956, 5.064, 16.527], [9.372, 9.305, 22.64], [2.372, 1.324, 22.452], [9.374, 6.576, 22.446], [9.37, 2.584, 24.027], [0.621, 8.988, 24.458], [8.345, 1.437, 19.47], [7.617, 3.735, 24.453], [5.867, 1.322, 22.446], [7.621, 1.295, 24.397], [5.831, 6.578, 20.418], [2.447, 6.285, 20.203], [5.87, 6.573, 22.449], [10.662, 1.28, 15.906], [5.868, 2.585, 24.027], [9.37, 4.054, 22.639], [9.376, 1.325, 22.444], [0.62, 5.17, 22.932], [2.373, 6.572, 22.449], [7.62, -0.081, 22.931], [0.512, 10.092, 20.8], [4.12, 3.738, 24.46], [6.379, 5.819, 18.598], [7.619, 5.17, 22.932], [4.12, -0.08, 22.938], [4.199, 5.398, 20.819], [7.185, 8.195, 20.33], [2.716, 3.93, 11.991], [2.332, 2.438, 19.922], [4.206, 0.055, 20.63], [2.373, 9.299, 22.64], [9.372, 7.837, 24.028], [7.988, 3.346, 19.116], [4.12, 6.546, 24.404], [0.621, 1.296, 24.404], [5.868, 4.052, 22.638], [10.636, 8.853, 16.755], [7.621, 8.986, 24.457], [7.565, 5.425, 20.835], [2.693, 5.052, 18.544], [0.979, 5.006, 20.583], [7.736, 0.004, 20.827], [8.494, 9.58, 15.083], [4.063, 3.561, 15.346], [0.764, 6.638, 10.714], [3.256, 8.615, 17.096], [4.525, 7.977, 19.865], [5.973, 0.772, 12.516], [9.274, 4.27, 15.377], [4.362, 4.287, 13.426], [5.787, 5.908, 13.278], [1.447, 8.173, 13.994], [1.958, 2.074, 15.116], [6.255, 7.871, 15.088], [0.14, 4.372, 11.922], [5.124, 2.954, 20.034], [5.52, 0.986, 16.193], [4.589, 6.166, 16.595], [1.981, 3.153, 17.028]]}, "run_times": ["melt and quench of 2 cells with the learned potential PET-MAD, 64 runs (161 atoms): 2,244 to 7,553 s each on 4 vCPUs (AMD EPYC, Intel Xeon).", "r²SCAN relaxation, 122 runs (161 atoms): 326 to 2,683 s each on 16 vCPUs (AMD EPYC, Intel Xeon).", "HSE06 single point, 2 runs (161 atoms): 611 to 837 s each on 16 vCPUs (AMD EPYC)."]}